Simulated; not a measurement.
{"formula": "CuInSb2S5", "space_group": "Cmc2_1", "property": "orbital make-up of the electronic states", "method": {"name": "r²SCAN, with Löwdin's projections of the states", "program": "our DFT code", "known_error": "In our tests on 61 crystals, our DFT code and VASP agreed within 0.05 eV on a centre and 1 point on a share nine times in ten, but another choice of orbitals often changes a share by 10 to 60% of itself, and typically moves a centre by 0.1 eV, or by 0.3 for an early metal's d and 0.7 for a metal's p."}, "notes": ["Our DFT code projects the states on free atoms' orbitals, made orthogonal by Löwdin's method, and our own script averages over energy, so counts and shares are approximate.", "A shell's centre is the mean energy of the middle 80% of its filled states, over all its element's atoms, and its marks are the means around their 10% and 90% points. Its count includes its share of the bonds, so a formally empty shell has one too.", "Energies are from the valence-band top, and states are counted down to −12 eV, or −17 for In 5s, In 5p, Sb 5s, Sb 5p and S 3p. A shell may have gaps between its marks, so its centre is a mean and needn't be a level. Weight in a distant band can pull a mark far out, and the centre too.", "The shares of the highest filled and the lowest empty state are means over any states that are degenerate with them. Those within 0.3 eV can differ, since a flatter band nearby can outweigh that state.", "The rest of the states lies in shells that aren't named, such as most elements' outer s, or in no orbital, as between the atoms. Most metals' empty p shells aren't projected on, so their neighbours' counts and shares take in part of that weight.", "These states are calculated without spin–orbit coupling, which would split In 5p and Sb 5p.", "The remaining notes are on the crystal's structure and ground state.", "r²SCAN puts Cu's and Ag's filled d levels too high, so such a compound's gap is typically 0.6 to 1.1 eV too narrow, and can close."], "structure": {"cell": {"a": 3.748, "b": 17.716, "c": 12.089}, "sites": [["Cu", "4a", 0, 0.0635, 0], ["In", "4a", 0, 0.2774, 0.4442], ["Sb", "4a", 0, 0.3991, 0.2075], ["Sb", "4a", 0, 0.406, 0.8001], ["S", "4a", 0, 0.0042, 0.1671], ["S", "4a", 0, 0.1325, 0.4392], ["S", "4a", 0, 0.1854, 0.0698], ["S", "4a", 0, 0.2032, 0.7824], ["S", "4a", 0, 0.4647, 0.3965]], "relaxed_in": "r²SCAN", "starting_structure": "a calculated one from the Alexandria database"}, "values": {"filled_shells": {"Cu 3d": {"electrons_per_atom": 9.7, "centre_eV": -1.8, "lower_mark_eV": -3.6, "upper_mark_eV": -0.6}, "In 5s": {"electrons_per_atom": 1.0, "centre_eV": -6.68, "lower_mark_eV": -13.5, "upper_mark_eV": -3.5}, "In 5p": {"electrons_per_atom": 1.6, "centre_eV": null, "lower_mark_eV": null, "upper_mark_eV": -2.0}, "Sb 5s": {"electrons_per_atom": 1.9, "centre_eV": -8.78, "lower_mark_eV": -13.5, "upper_mark_eV": -2.2}, "Sb 5p": {"electrons_per_atom": 2.3, "centre_eV": null, "lower_mark_eV": null, "upper_mark_eV": -1.6}, "S 3p": {"electrons_per_atom": 4.6, "centre_eV": -3.4, "lower_mark_eV": -6.4, "upper_mark_eV": -1.0}}, "shares_within_0.3_eV_of_the_valence_band_top_percent": {"Cu 3d": 48, "S 3p": 46, "Sb 5p": 2, "In 5p": 1, "the rest": 3}, "shares_within_0.3_eV_of_the_conduction_band_bottom_percent": {"Sb 5p": 50, "S 3p": 21, "In 5s": 6, "In 5p": 2, "Sb 5s": 2, "Cu 3d": 1, "the rest": 18}, "shares_of_the_highest_filled_state_percent": {"S 3p": 50, "Cu 3d": 48, "the rest": 1}, "shares_of_the_lowest_empty_state_percent": {"Sb 5p": 54, "S 3p": 16, "In 5s": 4, "Cu 3d": 2, "Sb 5s": 2, "In 5p": 1, "the rest": 20}}, "ground_state": {"method": "r²SCAN", "program": "our DFT code", "energy_above_hull_meV_per_atom": 74, "magnetic_order": "none"}, "notes_on_the_results": {"notes": ["Part of In 5p lies far down, among the s bands, which pull its lower mark down to −13.8 eV, and can pull its centre too, which comes out at −6.89 eV, so neither is given as a value.", "Part of Sb 5p lies far down, among the s bands, which pull its lower mark down to −12.6 eV, and can pull its centre too, which comes out at −4.98 eV, so neither is given as a value."]}, "run_times": {"this_property": ["Our DFT code, r²SCAN single point with density of states (18 atoms, 192 k-points, 1,125-point k-mesh for the density of states): 2.0 min on 16 vCPUs (AMD EPYC)."]}}